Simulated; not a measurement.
{"formula": "KCu4AsS4", "space_group": "P2_1", "property": "the band gap in LAK, TASK, mTASK or HLE17, semilocal stand-ins for a hybrid", "method": {"name": "a meta-GGA made for gaps, starting from the crystal as relaxed in r²SCAN", "program": "VASP 6.6.1", "settings": {"functional": "LAK"}, "run_in": "LAK", "in_general": "Each meta-GGA is self-consistent on the ground state's structure and magnetic order, without spin–orbit coupling. Against measured gaps, our mean signed errors for s–p semiconductors and for insulators over 4.5 eV were: TASK +0.1 and −0.5 eV, mTASK +0.4 and +0.5, LAK −0.2 and −2.4, HLE17 −0.3 and −1.7, and r²SCAN −0.6 and −2.5. All were low for oxides with empty d shells, and TASK averaged −0.7 in oxides and fluorides. VASP gives the levels, and our own scripts find the band edges. Any check in GPAW calls Libxc through a wrapper of our own for LAK and HLE17, and makes some of its PAW files afresh."}, "values": {"band_gap_in_LAK_in_eV": 1.53, "excess_of_the_least_direct_gap_over_the_band_gap_in_LAK_in_eV": 0.07}, "structure": {"cell": {"a": 6.498, "b": 6.388, "c": 9.571, "beta": 102.97}, "sites": [["K", "2a", 0.1749, 0, 0.1363], ["Cu", "2a", 0.1347, 0.4907, 0.3889], ["Cu", "2a", 0.2065, 0.143, 0.5462], ["Cu", "2a", 0.4242, 0.1156, 0.8739], ["Cu", "2a", 0.48, 0.8543, 0.514], ["As", "2a", 0.3014, 0.6392, 0.7474], ["S", "2a", 0.0375, 0.4421, 0.6017], ["S", "2a", 0.1138, 0.9059, 0.8082], ["S", "2a", 0.3438, 0.4379, 0.9481], ["S", "2a", 0.4391, 0.622, 0.341]], "relaxed_in": "r²SCAN", "starting_structure": "a measured one from the Crystallography Open Database"}, "notes_on_the_results": {"notes": ["Band gap in LAK, by VASP, on the structure that r²SCAN gave: 1.53 eV, indirect, from a point near k = (0.08, 0, −0.02) to the zone-boundary point k = (0, 0, 0.5). The least direct gap is 1.59 eV, at the zone-boundary point k = (0, 0, 0.5). Here k is in the reciprocal axes of the conventional cell.", "Band gap in r²SCAN itself, by our DFT code in the ground state: 1.43 eV, indirect, from a point near k = (0.15, 0, −0.1) to the zone-boundary point k = (0, 0, 0.5)."]}, "run_times": {"this_calculation": ["VASP, LAK ground state and band-edge search (20 atoms, 24 k-points): 20 min on 16 vCPUs (AMD EPYC)."]}}